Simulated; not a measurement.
{"formula": "C14H28N2O12Zn", "space_group": "P-1", "property": "band gap", "method": {"name": "HSE06, without phonons or spin–orbit coupling, but for the values that name the coupling", "program": "dft"}, "notes": ["Coordinates of k are in the reciprocal axes of the conventional cell."], "values": {"band_gap_eV": 4.2, "gap_type": "indirect", "valence_top_at": "zone-boundary point k = (0.5, 0, −0.5)", "conduction_bottom_at": "zone-boundary point k = (0, 0.5, 0.5)", "least_direct_gap_eV": 4.24, "least_direct_gap_at": "zone-boundary point k = (0, 0.5, 0.5)", "band_gap_with_spin_orbit_eV": 4.2}, "structure": {"cell": {"a": 6.859, "b": 7.723, "c": 9.69, "alpha": 79.41, "beta": 87.37, "gamma": 70.91}, "sites": [["N", "2i", 0.0409, 0.8051, 0.1882], ["H", "2i", 0.0652, -0.0183, 0.6981], ["H", "2i", 0.0945, 0.1822, 0.4771], ["H", "2i", 0.1145, 0.353, 0.3014], ["H", "2i", 0.1381, 0.5754, 0.0913], ["H", "2i", 0.2418, 0.1933, 0.0174], ["H", "2i", 0.2454, 0.0882, 0.1723], ["H", "2i", 0.3053, 0.7638, 0.8693], ["H", "2i", 0.3984, 0.816, 0.9984], ["H", "2i", 0.3597, 0.4049, 0.5877], ["H", "2i", 0.3742, 0.3827, 0.8411], ["H", "2i", 0.39, 0.6236, 0.3654], ["H", "2i", 0.4155, 0.9025, 0.4073], ["H", "2i", 0.4381, 0.1745, 0.812], ["H", "2i", 0.5069, 0.0552, 0.3343], ["Zn", "1a", 0, 0, 0], ["C", "2i", 0.0097, 0.5634, 0.4349], ["C", "2i", 0.022, 0.1308, 0.6926], ["C", "2i", 0.0391, 0.2453, 0.5684], ["C", "2i", 0.0756, 0.4981, 0.3096], ["C", "2i", 0.0893, 0.6224, 0.19], ["C", "2i", 0.3996, 0.6403, 0.6512], ["C", "2i", 0.4748, 0.476, 0.576], ["O", "2i", 0.1525, 0.1582, 0.0926], ["O", "2i", 0.2871, 0.8627, 0.9269], ["O", "2i", 0.3435, 0.6051, 0.7767], ["O", "2i", 0.3975, 0.7992, 0.5892], ["O", "2i", 0.3991, 0.2504, 0.8859], ["O", "2i", 0.4314, 0.9734, 0.3148]], "relaxed_in": "r²SCAN+rVV10", "starting_structure": "a measured one from the Crystallography Open Database"}, "ground_state": {"method": "r²SCAN+rVV10", "program": "dft", "energy_above_hull_meV_per_atom": 96, "band_gap_eV": 2.94, "magnetic_order": "none"}, "notes_on_the_results": {"notes": ["Spin–orbit coupling doesn't change the gap in r²SCAN on this structure, and so is taken not to change HSE06's.", "The remaining notes are on the crystal's structure and ground state.", "Its volume ends 7% smaller than in the measured structure from which it began. The calculation leaves out thermal and zero-point expansion."], "on_the_method": {"known_error": "In our tests on crystals other than halides to which it gave 4 to 6 eV, HSE06 missed 14 measured band gaps by 0.4 eV on average, nearly always too narrow, and 28 edges of absorption by as much, either way."}}, "run_times": {"this_property": ["HSE06 single point with band energies (57 atoms, 24 k-points, bands at 4 k-points): 32 s on 32 vCPUs (AMD EPYC).", "r²SCAN single point, 2 runs (57 atoms): 10 s (24 k-points) and 18 s (90 k-points) on 16 vCPUs (AMD EPYC).", "r²SCAN single point with band energies, 3 runs (57 atoms, 24 k-points): from 11 s (bands at 15 k-points) to 22 s (bands at 107 k-points) on 16 vCPUs (AMD EPYC), summing to 46 s.", "r²SCAN+SOC single point with band energies (57 atoms, 24 k-points, with a search for the band edges over many further k-points): 34 s on 16 vCPUs (AMD EPYC).", "Together these used 46 vCPU-minutes.", "Of these, the runs added for a study of the band edges with spin–orbit coupling (methods run: r²SCAN, r²SCAN+SOC) used 29 vCPU-minutes.", "A calculation may also rest on runs that weren't added for it."]}}